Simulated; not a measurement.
{"formula": "K3Tl3SnBr8", "space_group": "R-3m", "property": "refractive index and optical absorption", "method": {"name": "r²SCAN+rVV10 by independent particles, moved to HSE06's gap, without excitons, local fields, phonons or spin–orbit coupling", "program": "dft", "known_error": "In our tests on 54 crystals with direct gaps over 1.2 eV, it missed the refractive index measured below the gap by 3% on average, while Abbe numbers were about a quarter too high, and absorption near the edge was often only half the measured."}, "notes": ["If p, d or f levels of Tl form a band edge, spin–orbit coupling mixes them, which can brighten a weak or forbidden transition, though not one that parity forbids, and can shrink the spread between polarisations.", "The onsets share the error of HSE06's gap. In our tests on ten halides of Tl or Pb, HSE06 without spin–orbit coupling missed the measured gap by 0.3 eV on average, either way.", "In our tests on five halides of Tl or Pb, HSE06's gap with the coupling was 0.4 to 1.0 eV narrower than the measured one.", "Coordinates of k are in the reciprocal axes of the conventional cell.", "The remaining notes are on the crystal's structure and ground state.", "Without spin–orbit coupling, the gap in r²SCAN+rVV10 of a halide of Tl or Pb is typically about 10% too narrow.", "With spin–orbit coupling a gap in r²SCAN+rVV10 is usually too narrow, so it needn't be nearer the real one than the gap without."], "caution": "Some of these results are doubtful; see the notes after them.", "values": {"refractive_index_at_long_wavelengths": 1.91, "electronic_permittivity": 3.66, "refractive_index_at_589_nm": 1.98, "refractive_index_at_589_nm_by_polarisation": {"across c": 1.97, "along c": 2.0}, "birefringence_at_long_wavelengths": 0.021, "birefringence_at_589_nm": 0.025, "abbe_number": 18, "onset_of_direct_absorption_at_1_per_μm_eV": 3.74, "onset_above_band_gap_eV": 0.07, "onset_of_direct_absorption_at_10_per_μm_eV": 4.34, "direct_absorption_at_589_nm_per_μm": 0, "efficiency_of_an_ideal_solar_cell_0.5_μm_thick_by_direct_absorption_percent": 0.4}, "structure": {"cell": {"a": 9.262, "c": 22.716}, "sites": [["K", "9d", 0.5, 0, 0.5], ["Tl", "9e", 0.5, 0, 0], ["Sn", "3b", 0, 0, 0.5], ["Br", "6c", 0, 0, 0.2476], ["Br", "18h", 0.1544, 0.8456, 0.5748]], "relaxed_in": "r²SCAN+rVV10", "starting_structure": "a calculated one from the Alexandria database"}, "ground_state": {"method": "r²SCAN+rVV10", "program": "dft", "energy_above_hull_meV_per_atom": 36, "magnetic_order": "none"}, "notes_on_the_results": {"notes": ["Every transition is moved up by 0.52 eV, which makes the least direct gap 3.73 eV, as in HSE06. The band gap in HSE06 is 3.68 eV, and without phonons nothing is absorbed between the two.", "The transition across r²SCAN+rVV10's least direct gap, at the zone-boundary point k = (0.5, 0, 0.5), is weak: its Kane energy 2|p|²/m is 0.72 eV, as a mean over polarisations (1.0 across c and 0.16 along c). The first transition at that point whose mean Kane energy is 1 eV or more lies 1.40 eV higher.", "Some polarisation reaches 1 per μm at 3.73 eV, and at 4.17 eV all of them do, a spread of 0.44 eV. By axis, it is first reached at 3.73 eV across c and 4.17 eV along c.", "Up to 11 eV, the mean ε₂, smoothed by 0.1 eV, has peaks of 2.3 at 4.6 eV, 7.4 at 6.3 eV, 4.7 at 7.5 eV and 2.6 at 9.3 eV.", "Spin–orbit coupling, which is left out, narrows the least direct gap by 0.15 eV, and may move the onsets by as much."]}, "run_times": {"this_property": ["HSE06 single point with band energies (15 atoms, 2×2×2 k-mesh, bands at 1 k-point): 9 s on 16 vCPUs (AMD EPYC).", "r²SCAN+rVV10 single point with independent-particle optics (15 atoms, 3×3×3 k-mesh, 163 bands, k·p interpolation between the k-points): 92 s on 4 vCPUs (Intel Xeon).", "r²SCAN+rVV10 single point with independent-particle optics (15 atoms, 3×3×3 k-mesh, 1 k-point for the optics, 38 empty bands): 42 s on 4 vCPUs (Intel Xeon).", "Together these used 11 vCPU-minutes."]}}